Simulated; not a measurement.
{"formula": "LaCoSi2", "space_group": "Cmcm", "property": "relaxed structure and formation energy", "method": {"name": "r²SCAN", "program": "dft", "known_error": "On magnetic metals in our tests, it missed measured formation enthalpies by 0.08 eV per atom and volumes by 2% on average. Its competing phases and elements may have used any of our builds. Put on one zero, their energies agreed within 0.13 meV per atom in nine of ten, but about one magnetic run in fifty ended in another state."}, "notes": ["A learned potential took the relaxation's first steps, and DFT finished it. No distortion of lower symmetry was looked for, except any that an order of spins or orbitals brings, so the crystal may be unstable against one.", "The hull is built from a list of measured and predicted phases of these elements, in the same method. Most of those were relaxed by a learned potential and then loosely by DFT, which in a few left the potential's cell as it was.", "In our tests the cohesive energies of 22 transition metals missed by 0.4 eV per atom on average, and a compound carries its elements' errors in proportion.", "The states at the Fermi level are averaged over about 0.1 eV.", "A label such as Si1 counts that element's sites, in the structure's order.", "The formation energy is relative to double hcp La, ferromagnetic fcc Co (lower in r²SCAN than its usual form) and diamond Si.", "The relaxed crystal is itself among the listed phases, one from the Materials Project.", "r²SCAN puts the magnetic metals Cr, Fe and Co too low in energy beside many of their compounds, so one that has been made can seem unstable, most of all where that element is among its competing phases. In our tests, the formation energies of CoSb, Co₂P, Zr₂Co, HfCo₂, FeGe, FeSi and Cr₃Si lay about 0.1 to 0.2 eV per atom above measured ones, but those of Pt's alloys with Cr or Fe (CrPt₃, FePt, FePt₃ and Fe₃Pt) lay about as far below."], "caution": "Some of these results are doubtful; see the notes after them.", "structure": {"cell": {"a": 4.238, "b": 16.627, "c": 4.08}, "sites": [["La", "4c", 0, 0.1089, 0.25], ["Co", "4c", 0, 0.3191, 0.25], ["Si", "4c", 0, 0.4568, 0.25], ["Si", "4c", 0, 0.7498, 0.25]], "relaxed_in": "r²SCAN", "before_relaxation": {"source": "a calculated one from the Materials Project", "space_group": "Cmcm", "cell": {"a": 4.232, "b": 16.555, "c": 4.084}, "sites": [["La", "4c", 0, 0.1086, 0.25], ["Co", "4c", 0, 0.3184, 0.25], ["Si", "4c", 0, 0.4563, 0.25], ["Si", "4c", 0, 0.7496, 0.25]]}}, "values": {"formation_energy_eV_per_atom": -0.679, "energy_above_hull_meV_per_atom": 26, "cohesive_energy_eV_per_atom": 5.18, "band_gap_eV": 0.0, "states_at_fermi_level_per_eV_per_atom": 0.48, "unenhanced_sommerfeld_coefficient_mJ_per_K2_per_mol_of_atoms": 1.13, "density_g_per_cm3": 5.87, "volume_Å3_per_atom": 17.97, "magnetic_order": "antiferromagnetic", "kind_of_order_is_decided_in_this_method": false, "net_moment_μB_per_formula_unit": 0.0, "dimensions_of_bonding": 3, "is_polar": false, "nearest_neighbours_Å": {"Co–Si": 2.29, "La–Si": 3.11}, "neighbours": {"La": "10 Si at 3.11 to 3.30 Å and 4 Co at 3.18 Å", "Co": "5 Si (1 at 2.29, 2 at 2.34 and 2 at 2.41 Å) and 4 La at 3.18 Å", "Si1": "1 Co at 2.29 Å, 2 Si at 2.50 Å and 6 La (4 at 3.14 and 2 at 3.30 Å)", "Si2": "4 Co (2 at 2.34 and 2 at 2.41 Å), 4 Si at 2.94 Å and 4 La (2 at 3.11 and 2 at 3.16 Å)"}, "shortest_distances_of_other_pairs_Å": {"Co–Co": 3.73}, "lowest_mixture_of_other_formulas": [{"formula": "LaCo2Si2", "space_group": "I4/mmm", "share_of_atoms": 0.568, "formation_energy_eV_per_atom": -0.653, "structure_is_from": "the Materials Project"}, {"formula": "La6Si11", "space_group": "P2_1/c", "share_of_atoms": 0.386, "formation_energy_eV_per_atom": -0.733, "structure_is_by_analogy": true}, {"formula": "CoSi", "space_group": "P2_13", "share_of_atoms": 0.045, "formation_energy_eV_per_atom": -0.479, "structure_is_from": "the Materials Project"}], "energy_above_that_mixture_meV_per_atom": -3}, "notes_on_the_results": {"notes": ["The crystal lies 26 meV per atom above another structure of this formula, one from Alexandria in space group R-3m. That structure has a formation energy of −0.705 eV per atom and 17.9 Å³ per atom, and is listed with 4 atoms in its primitive cell. On its own mesh of k-points, that structure's gap is zero in r²SCAN.", "The magnetic order is undecided, since the lowest states are too close to rank with confidence. Only some starts reach its moments, and DFT often gives such a metal moments that the real one lacks, so this one's may not be real."]}, "run_times": {"relaxation_and_ground_state": ["The learned potential PET-OMat, first guess at the structure, which DFT may not use (8 atoms): 8 s on 4 vCPUs (Intel Xeon).", "r²SCAN single point, 9 runs (8 atoms): from 10 s (280 k-points, light settings) to 31 s (280 k-points, spin-polarised, light settings) on 4 vCPUs (Intel Xeon), summing to 2.6 min.", "r²SCAN single point, 7 runs (16 atoms, spin-polarised): from 10 s (144 k-points, light settings) to 39 s (288 k-points) on 16 vCPUs (AMD EPYC), summing to 1.9 min.", "r²SCAN relaxation, 4 runs: from 7 s (8 atoms, 270 k-points, 5 steps) to 81 s (16 atoms, 288 k-points, spin-polarised, 5 steps) on 16 vCPUs (AMD EPYC), summing to 2.4 min.", "r²SCAN single point with band energies (16 atoms, 288 k-points, bands at 480 k-points, spin-polarised): 90 s on 16 vCPUs (AMD EPYC).", "Together these used 1.7 vCPU-hours."]}}